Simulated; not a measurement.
{"formula": "BaCu2HfS4", "space_group": "I222", "property": "dielectric response", "method": {"name": "r²SCAN perturbation theory, at 0 K", "program": "dft", "known_error": "In our tests against measurements, in r²SCAN, electronic permittivities over 5, in transition metals' compounds, were typically 16% too high (12 crystals), and static ones under 20 in those compounds were 13% off (10, mostly measured at room temperature)."}, "notes": ["Our six compounds of Cu had electronic permittivities 15 to 38% too high.", "The indices and the reflectance, at normal incidence, hold well below the gap and above the vibrations, and the polarisability is by Clausius and Mossotti's relation. A single permittivity is a mean over directions, and the single index and the reflectance follow from the mean electronic permittivity. The principal indices are listed lowest first, and the birefringence is their spread.", "Tensors have x along a and y in the plane of a and b, and a Born tensor is that of the atom at its site's listed position, with a row for each direction of the field.", "The listed frequencies are harmonic, at Γ and transverse, with each degenerate set given once. Stability away from Γ wasn't calculated.", "The static permittivity is for a cell that keeps its shape, so it leaves out any part from a piezoelectric strain.", "The values leave out spin–orbit coupling.", "The remaining notes are on the crystal's structure and ground state.", "r²SCAN puts Cu's and Ag's filled d levels too high, so such a compound's gap is typically 0.6 to 1.1 eV too narrow, and can close."], "values": {"static_permittivity": 13.0, "electronic_permittivity": 5.89, "ionic_permittivity": 7.08, "refractive_index": 2.43, "principal_refractive_indices": [2.366, 2.416, 2.497], "birefringence": 0.131, "reflectance_below_the_gap": 0.173, "electronic_polarisability_Å3_per_formula_unit": 28.5, "static_permittivity_tensor": [[13.1, 0, 0], [0, 15.3, 0], [0, 0, 10.5]], "electronic_permittivity_tensor": [[6.23, 0, 0], [0, 5.6, 0], [0, 0, 5.84]], "born_charges_e": [{"site": "Ba", "mean": 2.78, "tensor": [[2.12, 0, 0], [0, 3.02, 0], [0, 0, 3.21]]}, {"site": "Cu", "mean": 0.57, "tensor": [[0.42, -0.14, 0], [-0.03, 0.76, 0], [0, 0, 0.54]]}, {"site": "Hf", "mean": 3.37, "tensor": [[4.27, 0, 0], [0, 2.34, 0], [0, 0, 3.51]]}, {"site": "S", "mean": -1.83, "tensor": [[-1.81, -0.77, 0.38], [-0.53, -1.72, 0.52], [0.28, 0.49, -1.95]]}], "infrared_active_frequencies_cm-1": [29, 35, 49, 57, 72, 100, 106, 113, 141, 157, 175, 297, 339, 340, 347, 361, 364], "permittivity_that_each_adds": [1.03, 2.12, 0.48, 0.08, 0.55, 0.61, 0.03, 0.09, 0.31, 0.24, 0.58, 0.05, 0.38, 0.31, 0.24, 0.0, 0.01], "other_optical_frequencies_cm-1": [142, 168, 286, 359], "highest_polar_longitudinal_frequency_cm-1": 374}, "structure": {"cell": {"a": 6.151, "b": 7.516, "c": 8.329}, "sites": [["Ba", "2a", 0, 0, 0], ["Cu", "4j", 0, 0.5, 0.1496], ["Hf", "2c", 0, 0, 0.5], ["S", "8k", 0.2227, 0.1786, 0.326]], "relaxed_in": "r²SCAN", "starting_structure": "a calculated one from the Alexandria database"}, "ground_state": {"method": "r²SCAN", "program": "dft", "energy_above_hull_meV_per_atom": 83, "magnetic_order": "none"}, "notes_on_the_results": {"notes": ["Of the 7.08 that the ions add to the mean permittivity, 2.12 comes from the vibration at 35 cm⁻¹ (kinetic energy 74% Cu, 14% Hf and 11% S), 1.03 from that at 29 cm⁻¹ (91% Cu) and 0.61 from that at 100 cm⁻¹ (62% Ba and 30% Hf). The polar vibrations' mean frequency, weighted by what each adds and taken over inverse squares, is 46 cm⁻¹.", "The lowest optical vibration's kinetic energy is 91% Cu, and the highest one's 67% S and 30% Cu."]}, "run_times": {"this_property": ["r²SCAN DFPT Γ-point phonons, permittivity and Born charges with their ground state (8 atoms, 96 k-points, further k-points of its own for the field's response): 28 s on 16 vCPUs (AMD EPYC).", "r²SCAN DFPT Γ-point phonons with their ground state (8 atoms, 320 k-points): 69 s on 16 vCPUs (Intel Xeon).", "Together these used 26 vCPU-minutes."]}}